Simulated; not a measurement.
{"title": "The residual resistivity of amorphous Mo3Al", "composition, at.%": {"Mo": 75.0, "Al": 25.0}, "the perfect crystal": "Mo3Al (A15), Pm-3n (223)", "series": ["The residual resistivity of amorphous Mo–Al", "The residual resistivity of Mo3Al (A15) as it loses its order", "The residual resistivity of amorphous aluminides"], "method": "The Kubo–Greenwood formula, summed by our own script on the levels and velocities of plane-wave PAW DFT in VASP 6.6.1, in r²SCAN, PBEsol and LDA, all on structures that PBEsol relaxed at 400 eV on 2×2×2 k-points. Each method has one self-consistent run on each cell, on 8 other inequivalent k-points, at 400 eV, with a Gaussian smearing of 0.1 eV and the PBE PAW datasets Al and Mo. The runs have no spin, and no moments were tried. A periodic cell conducts perfectly by itself, so each one's conductivity, as a mean over directions, was summed with an added scattering rate η of 0.1 to 0.5 eV (a Lorentzian's half width), and fitted to 1/(ρ + aη) + cη. The result is the cells' mean ρ, and the extrapolation is our own. The atoms are at rest, so it leaves out phonons, as well as grain boundaries, surfaces, spin–orbit coupling and localisation beyond the cell.", "structures found by": "Three glasses of 140 atoms in a cube were quenched on the learned potential PET-MAD-XS, which has no spin, with every mass set to 40 u. Each random packing was held at 4200 K for 4 ps, cooled to 1260 K at a fixed volume, in 5 or 20 ps, and then further at zero pressure. The learned potential PET-MAD relaxed its atoms, and PBEsol then relaxed those and its volume. That is a far faster quench than any real one, and a deposited film may be less dense, differently ordered, partly crystalline or of several phases.", "our tests": "We haven't tested the size of the glass's cell, or the speed of its quench.", "lab check": "This method missed its lab check on glasses. r²SCAN (or PBEsol, for one with moments) was off by a factor of 1.5 on average, where our limit for passing is 1.35, against the measured resistivities of 14 amorphous alloys of transition metals with Si, Al or N. It was too low for 12 of them, and sevenfold too low for the richest in Si. It also put two of Ti with Si in the wrong order, among three pairs that differ only in composition. All were of two elements, only one had N, and none had Cu, Ru, Rh, Ir, B, C, O or two transition metals.", "results": {"r²SCAN": {"the residual resistivity, in µΩ·cm": 138, "the same from each cell alone, µΩ·cm": [142, 133, 138], "the same from η of 0.2 to 0.6 eV, µΩ·cm": 136, "states at the Fermi level, per eV and atom": 0.64, "the perfect crystal's states there": 0.4, "energy over the perfect crystal, eV per atom": 0.414}, "PBEsol": {"the residual resistivity, in µΩ·cm": 131, "the same from each cell alone, µΩ·cm": [135, 127, 131], "the same from η of 0.2 to 0.6 eV, µΩ·cm": 129, "states at the Fermi level, per eV and atom": 0.71, "the perfect crystal's states there": 0.4, "energy over the perfect crystal, eV per atom": 0.405}, "LDA": {"the residual resistivity, in µΩ·cm": 129, "the same from each cell alone, µΩ·cm": [133, 125, 129], "the same from η of 0.2 to 0.6 eV, µΩ·cm": 128, "states at the Fermi level, per eV and atom": 0.71, "the perfect crystal's states there": 0.4, "energy over the perfect crystal, eV per atom": 0.411}}, "the methods' range, as % of their mean": 7, "the relaxed cells, in PBEsol": {"density, g/cm³": 8.47, "the perfect crystal's density, g/cm³": 8.84, "swelling over the perfect crystal with as many atoms, % by volume (unsure by 0.5 points or more)": 4.4, "shortest and typical distance from an atom of the first element to the nearest of the second, Å": {"Al–Al": [2.45, 2.67], "Al–Mo": [2.45, 2.6], "Mo–Mo": [2.31, 2.54]}}, "the first cell": {"vectors, Å": [[12.928, 0.0, 0.0], [0.0, 12.928, 0.0], [0.0, 0.0, 12.928]], "atoms, Å": [["Al", 10.82, 12.56, 12.7], ["Al", 8.62, 0.64, 8.06], ["Al", 10.58, 9.26, 5.11], ["Al", 7.63, 0.6, 5.27], ["Al", 0.34, 4.2, 1.21], ["Al", 3.55, 11.36, 9.11], ["Al", 2.57, 5.13, 7.47], ["Al", 11.58, 2.14, 4.71], ["Al", 0.11, 12.63, 1.21], ["Al", 6.69, 10.28, 2.15], ["Al", 9.1, 2.72, 11.66], ["Al", 12.54, 8.46, 6.66], ["Al", 1.83, 6.15, 10.69], ["Al", 8.08, 0.06, 11.18], ["Al", 1.46, 6.22, 2.88], ["Al", 8.86, 3.21, 8.86], ["Al", 2.51, 12.33, 0.05], ["Al", 3.88, 6.13, 1.39], ["Al", 6.65, 3.36, 5.04], ["Al", 6.96, 4.33, 11.72], ["Al", 4.32, 2.39, 3.59], ["Al", 5.31, 3.95, 0.83], ["Al", 5.15, 12.88, 1.74], ["Al", 3.06, 9.18, 4.71], ["Al", 8.34, 3.77, 1.03], ["Al", 9.4, 5.78, 9.25], ["Al", 10.83, 4.56, 7.57], ["Al", 3.9, 1.79, 0.57], ["Al", 11.72, 10.84, 2.61], ["Al", 5.97, 12.89, 7.16], ["Al", 4.68, 3.76, 8.61], ["Al", 11.08, 7.61, 0.05], ["Al", 12.01, 6.03, 11.1], ["Al", 0.3, 3.5, 11.52], ["Al", 8.37, 8.45, 0.24], ["Mo", 2.28, 2.31, 7.84], ["Mo", 1.36, 1.85, 0.38], ["Mo", 3.6, 7.86, 7.11], ["Mo", 11.04, 3.77, 10.18], ["Mo", 8.24, 5.28, 6.64], ["Mo", 6.76, 6.37, 4.74], ["Mo", 12.13, 7.07, 4.43], ["Mo", 5.59, 8.58, 5.5], ["Mo", 0.24, 8.37, 11.15], ["Mo", 9.0, 2.14, 3.56], ["Mo", 6.4, 7.12, 7.68], ["Mo", 1.85, 9.61, 12.86], ["Mo", 10.71, 0.39, 2.61], ["Mo", 1.87, 9.95, 6.97], ["Mo", 10.36, 9.49, 8.0], ["Mo", 6.54, 7.05, 10.92], ["Mo", 0.23, 4.21, 4.02], ["Mo", 4.38, 10.27, 11.43], ["Mo", 8.92, 1.02, 0.95], ["Mo", 10.31, 6.97, 6.72], ["Mo", 2.57, 0.45, 2.58], ["Mo", 1.49, 11.09, 10.83], ["Mo", 6.65, 2.19, 2.54], ["Mo", 4.88, 12.83, 11.61], ["Mo", 2.7, 4.22, 5.0], ["Mo", 7.1, 9.7, 10.84], ["Mo", 0.23, 1.95, 2.63], ["Mo", 4.21, 6.39, 9.28], ["Mo", 9.26, 6.23, 1.63], ["Mo", 3.17, 12.87, 6.93], ["Mo", 9.29, 10.67, 11.9], ["Mo", 4.53, 10.68, 6.51], ["Mo", 6.82, 5.11, 9.19], ["Mo", 6.79, 10.95, 4.94], ["Mo", 0.3, 4.5, 8.98], ["Mo", 7.55, 12.69, 2.69], ["Mo", 11.74, 6.06, 2.25], ["Mo", 2.75, 8.42, 2.16], ["Mo", 4.45, 2.31, 6.3], ["Mo", 7.05, 10.17, 7.74], ["Mo", 4.44, 10.93, 3.48], ["Mo", 6.65, 1.71, 12.9], ["Mo", 9.07, 11.26, 6.56], ["Mo", 9.0, 11.16, 9.37], ["Mo", 9.12, 2.76, 6.11], ["Mo", 2.68, 8.8, 9.93], ["Mo", 0.27, 3.27, 6.55], ["Mo", 11.5, 2.09, 0.18], ["Mo", 10.32, 8.68, 10.64], ["Mo", 11.63, 11.07, 10.52], ["Mo", 5.18, 9.06, 9.05], ["Mo", 10.45, 0.94, 10.2], ["Mo", 12.15, 10.21, 0.0], ["Mo", 6.12, 11.81, 9.62], ["Mo", 8.18, 8.5, 6.13], ["Mo", 11.71, 7.1, 8.84], ["Mo", 8.28, 8.06, 9.09], ["Mo", 3.79, 6.45, 4.26], ["Mo", 1.66, 7.2, 5.47], ["Mo", 0.07, 8.43, 1.9], ["Mo", 6.73, 1.94, 9.93], ["Mo", 0.04, 9.8, 8.87], ["Mo", 9.04, 5.97, 11.82], ["Mo", 5.63, 8.32, 0.32], ["Mo", 4.62, 5.58, 11.66], ["Mo", 5.35, 4.83, 3.29], ["Mo", 2.21, 11.78, 4.93], ["Mo", 9.2, 11.12, 3.93], ["Mo", 4.8, 2.85, 11.24], ["Mo", 5.26, 8.2, 2.91], ["Mo", 6.79, 6.22, 1.0], ["Mo", 0.27, 0.62, 6.54], ["Mo", 12.83, 12.68, 3.99], ["Mo", 0.37, 9.53, 4.35], ["Mo", 12.31, 11.12, 6.35], ["Mo", 9.47, 6.82, 4.29], ["Mo", 0.85, 6.68, 0.22], ["Mo", 1.66, 10.82, 2.49], ["Mo", 10.82, 3.47, 2.36], ["Mo", 9.29, 10.99, 1.41], ["Mo", 6.75, 2.7, 7.47], ["Mo", 10.39, 0.16, 5.69], ["Mo", 1.1, 12.42, 8.69], ["Mo", 2.52, 1.33, 10.98], ["Mo", 2.61, 3.74, 2.4], ["Mo", 3.33, 7.73, 12.18], ["Mo", 11.23, 12.39, 8.31], ["Mo", 10.69, 4.66, 4.92], ["Mo", 0.1, 1.76, 9.29], ["Mo", 10.94, 4.7, 12.92], ["Mo", 2.54, 3.74, 10.01], ["Mo", 8.0, 8.46, 3.29], ["Mo", 10.43, 8.67, 2.41], ["Mo", 0.13, 0.27, 11.47], ["Mo", 4.81, 0.13, 4.66], ["Mo", 5.16, 5.26, 6.47], ["Mo", 2.7, 4.13, 12.65], ["Mo", 1.34, 7.35, 8.34], ["Mo", 4.24, 10.49, 0.96], ["Mo", 2.03, 1.71, 4.81], ["Mo", 12.9, 5.74, 6.62], ["Mo", 4.33, 1.14, 9.01], ["Mo", 6.71, 11.5, 12.83], ["Mo", 8.29, 4.64, 3.53], ["Mo", 11.04, 2.05, 7.62]]}, "notes_on_the_results": {"doubts": ["A glass began to crystallise in its first quench, and was cooled again faster."]}, "run_times": ["melting and quenching, on the learned potential PET-MAD-XS, 3 runs (140 atoms): 1,441 to 2,260 s each on 4 vCPUs (AMD EPYC).", "relaxations with the learned potential PET-MAD, and not DFT, 4 runs (140 to 192 atoms): 18 to 31 s each on 4 vCPUs (AMD EPYC, Intel Xeon).", "PBEsol relaxation, in VASP, 9 runs (140 to 192 atoms): 300 to 2,270 s each on 32 vCPUs (AMD EPYC, Intel Xeon).", "r²SCAN single point with optical matrix elements, in VASP, 6 runs (140 to 192 atoms): 1,118 to 2,596 s each on 32 vCPUs (AMD EPYC, Intel Xeon).", "PBEsol single point with optical matrix elements, in VASP, 6 runs (140 to 192 atoms): 568 to 1,478 s each on 32 vCPUs (AMD EPYC, Intel Xeon).", "LDA single point with optical matrix elements, in VASP, 6 runs (140 to 192 atoms): 565 to 1,495 s each on 32 vCPUs (AMD EPYC, Intel Xeon)."]}